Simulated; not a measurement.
{"formula": "MnTeSe", "space_group": "F-43m", "property": "relaxed structure and formation energy", "method": {"name": "r²SCAN", "program": "dft", "known_error": "On magnetic metals in our tests, it missed measured formation enthalpies by 0.08 eV per atom and volumes by 2% on average. Its competing phases and elements may have used any of our builds. Put on one zero, their energies agreed within 0.13 meV per atom in nine of ten, but about one magnetic run in fifty ended in another state."}, "notes": ["A learned potential took the relaxation's first steps, and DFT finished it. No distortion of lower symmetry was looked for, except any that an order of spins or orbitals brings, so the crystal may be unstable against one.", "The values with spin–orbit coupling rest on a further run, with no atom moved and the spins started along c. All the others leave it out.", "The hull is built from a list of measured and predicted phases of these elements, in the same method. Most of those were relaxed by a learned potential and then loosely by DFT, which in a few left the potential's cell as it was.", "In our tests the cohesive energies of 22 transition metals missed by 0.4 eV per atom on average, and a compound carries its elements' errors in proportion.", "r²SCAN can give a metal moments that are too large, or that the real one lacks, and can choose the wrong order.", "r²SCAN's large moments on Mn made several metals' volumes over 5% too large in our tests."], "caution": "Some of these results are doubtful; see the notes after them.", "structure": {"cell": {"a": 10.592}, "sites": [["Mn", "16e", 0.1134, 0.1134, 0.1134], ["Te", "16e", 0.3699, 0.3699, 0.3699], ["Se", "16e", 0.879, 0.879, 0.879]], "relaxed_in": "r²SCAN", "before_relaxation": {"source": "a calculated one from the Open Quantum Materials Database", "space_group": "F-43m", "cell": {"a": 9.947}, "sites": [["Mn", "16e", 0.0985, 0.0985, 0.0985], ["Te", "16e", 0.3679, 0.3679, 0.3679], ["Se", "16e", 0.8697, 0.8697, 0.8697]]}}, "values": {"formation_energy_eV_per_atom": -0.543, "energy_above_hull_meV_per_atom": 83, "cohesive_energy_eV_per_atom": 3.22, "band_gap_eV": 0.0, "states_at_fermi_level_per_eV_per_atom": 0.15, "unenhanced_sommerfeld_coefficient_mJ_per_K2_per_mol_of_atoms": 0.36, "density_g_per_cm3": 5.85, "volume_Å3_per_atom": 24.75, "magnetic_order": "antiferromagnetic", "kind_of_order_is_decided_in_this_method": true, "net_moment_μB_per_formula_unit": 0.0, "formation_energy_with_spin_orbit_eV_per_atom": -0.545, "band_gap_with_spin_orbit_eV": 0.0, "states_at_fermi_level_with_spin_orbit_per_eV_per_atom": 0.22, "dimensions_of_bonding": 3, "is_polar": false, "nearest_neighbours_Å": {"Mn–Se": 2.49, "Mn–Te": 2.73}, "neighbours": {"Mn": "3 Se at 2.49 Å and 3 Te at 2.73 Å [MnSe₃Te₃ octahedron, angles 82 to 94°]", "Te": "3 Mn at 2.73 Å", "Se": "3 Mn at 2.49 Å"}, "shortest_distances_of_other_pairs_Å": {"Mn–Mn": 3.4}, "lowest_mixture_of_other_formulas": [{"formula": "MnSe", "space_group": "F-43m", "share_of_atoms": 0.667, "formation_energy_eV_per_atom": -0.94, "structure_is_from": "the Materials Project"}, {"formula": "Te", "share_of_atoms": 0.333}], "energy_above_that_mixture_meV_per_atom": 83}, "notes_on_the_results": {"notes": ["The states at the Fermi level are averaged over about 0.1 eV. Its bands overlap so little that this average may be what gives it most of them, so they and the Sommerfeld coefficient are only rough.", "Through its 3 Te and 3 Se, Mn shares edges with 6 Mn.", "The formation energy is relative to antiferromagnetic δ-Mn (lower in r²SCAN than its usual form), trigonal Te and trigonal Se.", "The MnSe in the mixture lies 40 meV per atom below its usual form, which is in space group Fm-3m (COD 1541251).", "Another structure of this formula, one from Alexandria in space group P3m1, lies 12 meV per atom above the crystal.", "In its magnetic order, a distortion strains the crystal by up to 2.0% and shifts atoms by up to 0.07 Å, which is averaged out in the structure that is given.", "It has no gap, as the valence and conduction bands overlap, by at least 0.06 eV.", "With spin–orbit coupling it has no gap, as the valence and conduction bands overlap by at least 0.20 eV. Without it there is none, as they overlap by at least 0.06 eV. The two overlaps come from different k-points, so a change in them needn't all be the coupling's.", "Its bands, in r²SCAN, touch or overlap only slightly, and that functional can close a real gap."]}, "run_times": {"relaxation_and_ground_state": ["The learned potential PET-OMat, first guess at the structure, which DFT may not use (12 atoms): 12 s on 4 vCPUs (AMD EPYC).", "r²SCAN single point, 3 runs (12 atoms, spin-polarised): from 15 s (4×4×4 k-mesh) to 39 s (7×7×7 k-mesh) on 4 vCPUs (AMD EPYC), summing to 76 s.", "r²SCAN single point, 8 runs (spin-polarised): from 12 s (12 atoms, 432 k-points) to 46 s (24 atoms, 216 k-points) on 16 vCPUs (AMD EPYC), summing to 3.0 min.", "r²SCAN relaxation, 3 runs (spin-polarised): from 9 s (12 atoms, 5×5×5 k-mesh, 2 steps) to 39 s (24 atoms, 64 k-points, 6 steps) on 16 vCPUs (AMD EPYC), summing to 67 s.", "r²SCAN single point with band energies, 2 runs (24 atoms, 216 k-points, spin-polarised): 49 s (bands at 6 k-points) and 1.7 min (bands at 61 k-points) on 16 vCPUs (AMD EPYC).", "r²SCAN single point with density of states (24 atoms, 32 k-points, 256-point k-mesh for the density of states, spin-polarised): 35 s on 16 vCPUs (AMD EPYC).", "r²SCAN+SOC single point with density of states (24 atoms, 32 k-points, 256-point k-mesh for the density of states): 1.7 min on 16 vCPUs (AMD EPYC).", "r²SCAN+SOC single point with band energies (24 atoms, 32 k-points, bands at 12 k-points): 90 s on 16 vCPUs (AMD EPYC).", "Together these used 2.9 vCPU-hours."]}}